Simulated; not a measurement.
{"material": "AlN with Mg on 25% of the cation sites and Zr on 25% of the cation sites, with the dopants filling adjacent basal planes in turn, stress-free", "wanted": "its permittivity, stiffness and piezoelectric constants", "series": ["AlN with 12 Mg on cation sites and 12 Zr on cation sites, in a cell of 48 formula units, stress-free: the dopants' arrangement changes", "AlN with n Mg on cation sites and n Zr on cation sites, in a cell of 48 formula units, with the dopants filling adjacent basal planes in turn, stress-free: the number n changes"], "method": "Plane-wave PAW DFT in our DFT code, at 0 K, in a neutral periodic cell of 48 formula units, Al24Mg12Zr12N48, with a smooth cutoff centred at 570 eV (510 in HSE06). Structures were searched with the learned potential PET-MAD, and relaxed on the forces of r²SCAN+rVV10. The cell's a and c are relaxed, and it keeps its hexagonal shape. Values in r²SCAN, PBEsol, LDA and HSE06 are each relaxed again in that functional, on its own lattice. Gaps are between the last filled and the first empty level on four k-points that include Γ, after a search for lower electronic states. Optical permittivities and Born charges are by perturbation theory, on k-points that our DFT code refines. The ions' harmonic response, the stiffness and the Berry phases are by finite differences on the k-point (¼, ¼, ¼), and in HSE06 on those four points.", "definitions": "Permittivities are relative and at fixed strain, stiffnesses are at fixed field, and piezoelectric constants are the proper ones. All are those of one domain, with no part from moving walls, hopping defects or a change of phase. Axis 3 is c, from a cation to the anion that it bonds along c, and the tensors are averaged about it. d33f = e33/C33 and e31f = e31 − e33·C13/C33 are a clamped film's, kt² = e33²/(e33² + ε₀·ε33·C33), and the sound speed is the longitudinal one at open circuit. The effective polar frequency is that at which one vibration with all the Born charges' strength would give the ions' part of the permittivity. The shifts are means along axis 3, for a field or a strain along it, and linearity is tested only there. Coordinations are Hoppe's effective ones.", "known_errors": ["Mean errors of r²SCAN+rVV10 against measurements at room temperature, with marks that were set beforehand: undoped wurtzites' stiffness, 5% on 15 values (mark 10%); undoped wurtzites' piezoelectric constants, 17% on 6 values (mark 20%); undoped wurtzites' static permittivity, 8% on 5 values (mark 15%); AlScN's stiffness, 5% on 14 values (mark 10%) and 8% on 6 changes with doping (mark 50%); AlScN's piezoelectric constants e, 10% on 11 values (mark 20%) and 22% on 2 changes with doping (mark 50%); AlScN's piezoelectric constants d, 13% on 7 values (mark 30%); d33 in wurtzite alloys other than AlScN, 57% on 4 values (mark 30%), which misses; their gain in d33, 37% on 6 changes with doping (mark 50%); AlN alloys' coupling, 36% on 7 values (mark 30%) and 65% on 2 changes with doping (mark 50%), which misses; AlN alloys' sound speed, 6% on 5 values (mark 7%) and 20% on 3 changes with doping (mark 50%); AlN alloys' static permittivity, 19% on 8 values (mark 20%); wurtzites' optical permittivity, 12% on 11 values (mark 10%) and 37% on 5 changes with doping (mark 50%), which misses.", "For AlN and its alloys alone, the sizes were off by these amounts: static permittivity −35 to +15% (9 values); constants e −13 to +24% (14 values); constants d −22 to +28% (9 values); coupling −4 to +94% (7 values); stiffness −16 to +14% (19 values); optical permittivity −6 to −3% (3 values).", "Most alloys' measured values are films' or resonators', and laboratories differ by up to about half, so that error may not all be the method's. Strained films, GaN's piezoelectric constants and hosts other than AlN, GaN and ZnO weren't checked against measurements.", "Against denser k-meshes, in three alloys, the semilocal permittivities, stiffnesses and e33 moved by 0.2% at most, and the shears' e by under 2%.", "In 8 polar cells VASP, along our DFT code's patterns of shifts, differed on average by 12.6% in the ions' part of ε33, 1.2% in e33 and 0.3% in C33.", "In 12 nitride alloys, the standard deviation between two or three quasi-random arrangements was 0 to 8% in e33, 1 to 12% in d33f and 0 to 5% in ε33."], "phases": {"wurtzite": {"static_permittivity_33": {"r²SCAN+rVV10": 11.21, "r²SCAN": 11.23, "PBEsol": 12.05, "LDA": 11.81, "HSE06": 11.11}, "static_permittivity_11": {"r²SCAN+rVV10": 10.21, "r²SCAN": 10.23, "PBEsol": 10.83, "LDA": 10.64, "HSE06": 9.99}, "optical_permittivity_33": {"r²SCAN+rVV10": 5.29, "r²SCAN": 5.25, "PBEsol": 5.84, "LDA": 5.77, "HSE06": 5.02}, "optical_permittivity_11": {"r²SCAN+rVV10": 5.33, "r²SCAN": 5.3, "PBEsol": 5.85, "LDA": 5.81, "HSE06": 5.04}, "e33_C_per_m2": {"r²SCAN+rVV10": 1.54, "r²SCAN": 1.47, "PBEsol": 1.62, "LDA": 1.71, "HSE06": 1.56}, "e31_C_per_m2": {"r²SCAN+rVV10": -0.51, "r²SCAN": -0.49, "PBEsol": -0.53, "LDA": -0.55, "HSE06": -0.52}, "e15_C_per_m2": {"r²SCAN+rVV10": -0.46, "r²SCAN": -0.44, "PBEsol": -0.46, "LDA": -0.48, "HSE06": -0.43}, "d33_pm_per_V": {"r²SCAN+rVV10": 11.5, "r²SCAN": 10.7, "PBEsol": 13.9, "LDA": 14.5, "HSE06": 11.8}, "d31_pm_per_V": {"r²SCAN+rVV10": -4.9, "r²SCAN": -4.5, "PBEsol": -5.9, "LDA": -6.2, "HSE06": -5.0}, "d15_pm_per_V": {"r²SCAN+rVV10": -7.6, "r²SCAN": -7.1, "PBEsol": -8.1, "LDA": -8.4, "HSE06": -6.7}, "d33f_pm_per_V": {"r²SCAN+rVV10": 6.57, "r²SCAN": 6.23, "PBEsol": 7.53, "LDA": 7.68, "HSE06": 6.75}, "e31f_C_per_m2": {"r²SCAN+rVV10": -1.29, "r²SCAN": -1.21, "PBEsol": -1.4, "LDA": -1.5, "HSE06": -1.31}, "thickness_coupling_kt2_percent": {"r²SCAN+rVV10": 9.3, "r²SCAN": 8.4, "PBEsol": 10.2, "LDA": 11.2, "HSE06": 9.7}, "C33_GPa": {"r²SCAN+rVV10": 235, "r²SCAN": 236, "PBEsol": 215, "LDA": 222, "HSE06": 231}, "C11_GPa": {"r²SCAN+rVV10": 270, "r²SCAN": 269, "PBEsol": 254, "LDA": 266, "HSE06": 271}, "C12_GPa": {"r²SCAN+rVV10": 111, "r²SCAN": 108, "PBEsol": 108, "LDA": 115, "HSE06": 111}, "C13_GPa": {"r²SCAN+rVV10": 118, "r²SCAN": 115, "PBEsol": 116, "LDA": 124, "HSE06": 117}, "C44_GPa": {"r²SCAN+rVV10": 60, "r²SCAN": 61, "PBEsol": 56, "LDA": 58, "HSE06": 64}, "sound_speed_along_c_km_per_s": {"r²SCAN+rVV10": 8.2, "r²SCAN": 8.2, "PBEsol": 7.89, "LDA": 7.98, "HSE06": 8.15}, "gap_eV": {"r²SCAN+rVV10": 2.13, "r²SCAN": 2.16, "PBEsol": 1.82, "LDA": 1.78, "HSE06": 2.96}, "lattice_constants_A": {"r²SCAN+rVV10": [3.273, 5.251], "r²SCAN": [3.278, 5.262], "PBEsol": [3.277, 5.247], "LDA": [3.25, 5.204], "HSE06": [3.277, 5.24]}, "what_explains_them_in_r²SCAN+rVV10": {"c_over_a": 1.604, "mean_u": 0.3813, "least_and_most_buckling_of_a_column_A": [0.6, 0.66], "volume_per_cation_site_A3": 24.36, "density_g_per_cm3": 3.844, "by_element": {"Mg": {"coordination": 3.9, "bond_A": 2.043, "bader_charge_e": 1.69, "born_charge_11_33_e": [1.93, 1.81], "shift_against_N_pm_per_MV_per_cm": 0.27, "shift_against_N_pm_per_percent_of_strain": 0.67}, "Zr": {"coordination": 3.9, "bond_A": 2.037, "bader_charge_e": 2.23, "born_charge_11_33_e": [3.95, 3.63], "shift_against_N_pm_per_MV_per_cm": 0.31, "shift_against_N_pm_per_percent_of_strain": 1.65}, "Al": {"coordination": 3.9, "bond_A": 1.935, "bader_charge_e": 2.49, "born_charge_11_33_e": [2.58, 2.95], "shift_against_N_pm_per_MV_per_cm": 0.24, "shift_against_N_pm_per_percent_of_strain": 1.03}, "N": {"coordination": 3.9, "bond_A": 1.986, "bader_charge_e": -2.22, "born_charge_11_33_e": [-2.76, -2.83]}}, "largest_shear_stress_that_the_held_shape_leaves_GPa": 0.3, "effective_polar_frequency_11_33_per_cm": [569, 531], "ions'_part_of_the_permittivity_33": {"linear": 5.92, "between fields of ±1 MV/cm": 5.91}, "with_the_ions_clamped": {"e33_C_per_m2": -0.61, "C33_GPa": 358}, "ions'_part_of_e33_C_per_m2": {"linear": 2.15, "between strains of ±0.5%": 2.16}}}}, "changes": {"from": "AlN with Mg on 25% of the cation sites and Zr on 25% of the cation sites, stress-free", "the wurtzite phase's static permittivity along c": {"r²SCAN+rVV10": -4.71, "r²SCAN": -4.53, "PBEsol": -5.59, "LDA": -5.81, "HSE06": -4.94, "methods_agree_on_the_sign": "yes"}, "the wurtzite phase's e33, in C/m²": {"r²SCAN+rVV10": -1.66, "r²SCAN": -1.63, "PBEsol": -1.85, "LDA": -1.9, "HSE06": -1.71, "methods_agree_on_the_sign": "yes"}, "the wurtzite phase's d33 with its plane clamped, in pm/V": {"r²SCAN+rVV10": -12.9, "r²SCAN": -12.48, "PBEsol": -17.12, "LDA": -16.68, "HSE06": -13.81, "methods_agree_on_the_sign": "yes"}, "the wurtzite phase's thickness coupling kt², in %": {"r²SCAN+rVV10": -21.4, "r²SCAN": -20.9, "PBEsol": -25.2, "LDA": -24.8, "HSE06": -22.4, "methods_agree_on_the_sign": "yes"}, "the wurtzite phase's C33, in GPa": {"r²SCAN+rVV10": 71, "r²SCAN": 70, "PBEsol": 74, "LDA": 74, "HSE06": 72, "methods_agree_on_the_sign": "yes"}}, "r²SCAN+rVV10_structure_of_the_wurtzite_phase": {"cell_A": [[9.819, 0.0, 0.0], [0.0, 11.338, 0.0], [0.0, 0.0, 10.502]], "fractional_positions": {"Mg": "0.9933 0.9988 0.9984; 0.1669 0.2498 0.9855; 0.0037 0.1604 0.2599; 0.1590 0.9193 0.2587; 0.4992 0.2514 0.9901; 0.4976 0.4195 0.2623; 0.3338 0.4958 0.9944; 0.3349 0.6652 0.2587; 0.6734 0.9969 0.9862; 0.8325 0.7586 0.9948; 0.6663 0.6658 0.2620; 0.8401 0.9173 0.2528", "Zr": "0.1706 0.4195 0.2571; 0.0022 0.4997 0.9778; 0.1636 0.7550 0.9838; 0.0004 0.6775 0.2583; 0.3301 0.0065 0.9835; 0.3301 0.1659 0.2571; 0.5038 0.7498 0.9825; 0.5009 0.9078 0.2594; 0.8376 0.2381 0.9834; 0.6704 0.1625 0.2566; 0.8304 0.4189 0.2641; 0.6620 0.4974 0.9891", "Al": "0.9979 0.9988 0.5040; 0.1622 0.2489 0.5130; 0.0032 0.1618 0.7412; 0.1711 0.4149 0.7435; 0.0021 0.5023 0.5178; 0.1719 0.7526 0.5126; 0.9964 0.6708 0.7368; 0.1620 0.9200 0.7350; 0.3300 0.9980 0.5141; 0.5007 0.2537 0.5128; 0.3341 0.1702 0.7436; 0.4977 0.4156 0.7442; 0.3373 0.5025 0.5111; 0.4992 0.7460 0.5146; 0.3324 0.6645 0.7400; 0.5020 0.9192 0.7389; 0.6719 0.9966 0.5129; 0.8372 0.2456 0.5155; 0.6629 0.1638 0.7464; 0.8307 0.4139 0.7335; 0.6603 0.5030 0.5140; 0.8280 0.7543 0.5095; 0.6709 0.6677 0.7380; 0.8353 0.9178 0.7504", "N": "0.0013 0.0024 0.1909; 0.1687 0.2538 0.1883; 0.9996 0.1692 0.4617; 0.1664 0.4184 0.4619; 0.9992 0.9999 0.6855; 0.1684 0.2509 0.6912; 0.0039 0.1646 0.9170; 0.1667 0.4181 0.9215; 0.9963 0.5037 0.1825; 0.1693 0.7514 0.1803; 0.0007 0.6668 0.4636; 0.1690 0.9157 0.4624; 0.9996 0.4997 0.6972; 0.1663 0.7500 0.6946; 0.9969 0.6678 0.9173; 0.1649 0.9209 0.9144; 0.3366 0.9972 0.1868; 0.5013 0.2475 0.1963; 0.3330 0.1668 0.4596; 0.5003 0.4169 0.4626; 0.3338 0.0021 0.6942; 0.5002 0.2502 0.6918; 0.3346 0.1698 0.9213; 0.4998 0.4176 0.9221; 0.3312 0.4986 0.1923; 0.5016 0.7464 0.1798; 0.3340 0.6674 0.4628; 0.4994 0.9151 0.4632; 0.3334 0.4998 0.6917; 0.5001 0.7502 0.6970; 0.3323 0.6652 0.9211; 0.4986 0.9189 0.9199; 0.6610 0.9967 0.1910; 0.8361 0.2553 0.1880; 0.6675 0.1669 0.4588; 0.8333 0.4177 0.4667; 0.6655 0.0008 0.6910; 0.8316 0.2479 0.6948; 0.6650 0.1657 0.9245; 0.8314 0.4120 0.9160; 0.6685 0.4960 0.1894; 0.8340 0.7453 0.1930; 0.6640 0.6662 0.4636; 0.8312 0.9163 0.4578; 0.6660 0.4995 0.6947; 0.8329 0.7504 0.6892; 0.6715 0.6638 0.9184; 0.8346 0.9163 0.9222"}}, "run_times": ["one phase's search with PET-MAD, and its r²SCAN+rVV10 relaxations in our DFT code, 2 runs (96 atoms): 169 to 293 s each on 8 vCPUs (AMD EPYC, Intel Xeon).", "r²SCAN+rVV10 relaxations and responses to fields and strains, for 1 phase, in our DFT code (96 atoms): 714 s on 16 vCPUs (AMD EPYC).", "the phases relaxed again in r²SCAN, in our DFT code, with steps from PET-MAD (96 atoms): 74 s on 8 vCPUs (Intel Xeon).", "r²SCAN relaxations and responses to fields and strains, for 1 phase, in our DFT code (96 atoms): 806 s on 16 vCPUs (Intel Xeon).", "the phases relaxed again in PBEsol, in our DFT code, with steps from PET-MAD (96 atoms): 80 s on 8 vCPUs (Intel Xeon).", "PBEsol relaxations and responses to fields and strains, for 1 phase, in our DFT code (96 atoms): 358 s on 16 vCPUs (AMD EPYC).", "the phases relaxed again in LDA, in our DFT code, with steps from PET-MAD (96 atoms): 40 s on 8 vCPUs (Intel Xeon).", "LDA relaxations and responses to fields and strains, for 1 phase, in our DFT code (96 atoms): 397 s on 16 vCPUs (Intel Xeon).", "HSE06 relaxations and responses to fields and strains, for 1 phase, in our DFT code (96 atoms): 4,745 s on 16 vCPUs (AMD EPYC)."]}